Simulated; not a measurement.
{"formula": "NaBaPdH3", "space_group": "P6_3/mmc", "property": "Bader charges", "method": {"name": "r²SCAN, with Bader's analysis of the density", "program": "our DFT code", "known_error": "In our tests on over 100 crystals, our DFT code's and VASP's mean charges of an element differed by 0.01 e in the median, and by about 0.3 e at most, in perchlorates, where our DFT code's match a calculation with all the electrons."}, "notes": ["A Bader charge is not an oxidation state: in a salt it's usually smaller, and in an alloy it also counts how the atoms share the space.", "Our own script averages the atoms' charges, and gives any maximum of the density on a bond between two like atoms of a non-metal or metalloid to those atoms.", "The remaining notes are on the crystal's structure and ground state.", "The gap in r²SCAN is typically 20 to 30% too narrow, by our tests."], "values": {"mean_charges_e": {"Na": 0.82, "Ba": 1.34, "Pd": -0.54, "H": -0.54}, "mean_basin_volumes_Å3": {"Na": 9.6, "Ba": 27.7, "Pd": 25.7, "H": 11.2}}, "structure": {"cell": {"a": 6.066, "c": 6.055}, "sites": [["Na", "2a", 0, 0, 0], ["Ba", "2c", "1/3", "2/3", 0.25], ["Pd", "2d", "1/3", "2/3", 0.75], ["H", "6h", 0.8312, 0.6624, 0.25]], "relaxed_in": "r²SCAN", "starting_structure": "a calculated one from the Materials Project"}, "ground_state": {"method": "r²SCAN", "program": "our DFT code", "energy_above_hull_meV_per_atom": 0, "magnetic_order": "none"}, "run_times": {"this_property": ["Our DFT code, r²SCAN single point with Bader charges (12 atoms, 6×6×6 k-mesh): 10 s on 4 vCPUs (AMD EPYC)."]}}